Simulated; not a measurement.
{"formula": "Ce6TiSi2S14", "space_group": "P3", "property": "orbital make-up of the electronic states", "method": {"name": "r²SCAN, with Löwdin's projections of the states", "program": "our DFT code", "known_error": "In our tests on 61 crystals, our DFT code and VASP agreed within 0.05 eV on a centre and 1 point on a share nine times in ten, but another choice of orbitals often changes a share by 10 to 60% of itself, and typically moves a centre by 0.1 eV, or by 0.3 for an early metal's d and 0.7 for a metal's p."}, "notes": ["Our DFT code projects the states on free atoms' orbitals, made orthogonal by Löwdin's method, and our own script averages over energy, so counts and shares are approximate.", "A shell's centre is the mean energy of the middle 80% of its filled states, over all its element's atoms, and its marks are the means around their 10% and 90% points. Its count includes its share of the bonds, so a formally empty shell has one too.", "Energies are from the valence-band top, and states are counted down to −12 eV, or −17 for Ce 5d, Ti 3d, Si 3p and S 3p. A shell may have gaps between its marks, so its centre is a mean and needn't be a level. Weight in a distant band can pull a mark far out, and the centre too.", "The shares of the highest filled and the lowest empty state are means over any states that are degenerate with them. Those within 0.3 eV can differ, since a flatter band nearby can outweigh that state.", "The rest of the states lies in shells that aren't named, such as most elements' outer s, or in no orbital, as between the atoms. Most metals' empty p shells aren't projected on, so their neighbours' counts and shares take in part of that weight.", "The d shell of Ce is wide enough to take in part of the neighbours' states, so its weight in the filled states can be too high.", "These states are calculated without spin–orbit coupling, which would split Ce 4f.", "The remaining notes are on the crystal's structure and ground state.", "r²SCAN leaves the 4f electron of trivalent Ce at the Fermi level, which can make an insulator a metal. A partly filled 4f shell has several states in r²SCAN, and a calculation can end in one that is up to 0.1 eV per atom above the lowest.", "Beside the open 4f shell of trivalent Ce, Eu or Yb, the gap in r²SCAN usually opens at the 4f levels, and was 4 to 8 times too narrow in our tests on five oxides.", "r²SCAN can choose the wrong magnetic order, or give one to a crystal that really has none."], "caution": "The crystal's structure or ground state is in some doubt; see the notes after the results.", "values": {"filled_shells": {"Ce 5d": {"electrons_per_atom": 1.7, "centre_eV": null, "lower_mark_eV": null, "upper_mark_eV": -2.6}, "Ce 4f": {"electrons_per_atom": 1.2, "centre_eV": -0.49, "lower_mark_eV": -2.8, "upper_mark_eV": -0.2}, "Ti 3d": {"electrons_per_atom": 2.7, "centre_eV": -2.15, "lower_mark_eV": -6.1, "upper_mark_eV": -0.1}, "Si 3p": {"electrons_per_atom": 2.1, "centre_eV": null, "lower_mark_eV": null, "upper_mark_eV": -4.6}, "S 3p": {"electrons_per_atom": 4.6, "centre_eV": -3.72, "lower_mark_eV": -5.8, "upper_mark_eV": -2.4}}, "shares_within_0.3_eV_of_the_valence_band_top_percent": {"Ce 4f": 78, "Ti 3d": 14, "S 3p": 4, "Ce 5d": 3, "the rest": 1}, "shares_within_0.3_eV_of_the_conduction_band_bottom_percent": {"Ce 4f": 90, "Ce 5d": 5, "Ti 3d": 2, "S 3p": 1, "the rest": 2}, "shares_of_the_highest_filled_state_percent": {"Ce 4f": 45, "Ti 3d": 40, "S 3p": 8, "Ce 5d": 5, "the rest": 2}, "shares_of_the_lowest_empty_state_percent": {"Ce 5d": 52, "Ce 4f": 34, "Ti 3d": 3, "S 3p": 2, "Si 3p": 2, "the rest": 7}, "other_spins_edge_below_the_valence_band_top_eV": 1.72, "other_spins_edge_above_the_conduction_band_bottom_eV": 0.27, "top_and_bottom_have_opposite_spins": false}, "structure": {"cell": {"a": 10.258, "c": 5.771}, "sites": [["Ce", "3d", 0.1254, 0.3564, 0], ["Ce", "3d", 0.3579, 0.2326, 0.5031], ["Ti", "1a", 0, 0, 0.2693], ["Si", "1b", "1/3", "2/3", 0.4125], ["Si", "1c", "2/3", "1/3", 0.9197], ["S", "1b", "1/3", "2/3", 0.776], ["S", "1c", "2/3", "1/3", 0.2832], ["S", "3d", 0.0822, 0.2404, 0.5038], ["S", "3d", 0.1136, 0.5884, 0.274], ["S", "3d", 0.2405, 0.1554, 0.0315], ["S", "3d", 0.5241, 0.1138, 0.7809]], "relaxed_in": "r²SCAN", "starting_structure": "a guess, made by putting other elements into another crystal's structure, and relaxing or resizing it with learned potentials"}, "ground_state": {"method": "r²SCAN", "program": "our DFT code", "energy_above_hull_meV_per_atom": 0, "magnetic_order": "ferromagnetic", "kind_of_order_is_decided_in_this_method": false}, "notes_on_the_results": {"notes": ["Part of Ce 5d lies far down, among the s bands, which pull its lower mark down to −13.0 eV, and can pull its centre too, which comes out at −4.89 eV, so neither is given as a value.", "Part of Si 3p lies far down, among the s bands, which pull its lower mark down to −13.9 eV, and can pull its centre too, which comes out at −8.33 eV, so neither is given as a value.", "The remaining notes are on the crystal's structure and ground state.", "The magnetic order is undecided, since the lowest states are too close to rank with confidence."]}, "run_times": {"this_property": ["Our DFT code, r²SCAN single point with density of states (23 atoms, 80 k-points, 490-point k-mesh for the density of states, spin-polarised): 14 min on 16 vCPUs (Intel Xeon)."]}}